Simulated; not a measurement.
{"formula": "ScB3O6", "space_group": "C2", "property": "spin–orbit splittings at the band edges", "method": {"name": "r²SCAN with spin–orbit coupling", "program": "dft", "known_error": "In our tests on 11 semiconductors with no atom heavier than tellurium, r²SCAN's split-off energies were typically 5% under the measured ones (in Carrier and Wei, arXiv:cond-mat/0403409), while its gaps are usually too narrow, and its spin splittings have had only one test against measurement (Sakano et al., arXiv:1205.3005)."}, "notes": ["The bands, and so the gap, were made self-consistent with spin–orbit coupling, with no atom moved.", "Coordinates of k are in the reciprocal axes of the conventional cell.", "The remaining notes are on the crystal's structure and ground state.", "The gap in r²SCAN is typically 20 to 30% too narrow, by our tests."], "values": {"r²SCAN_gap_without_the_coupling_eV": 4.8, "r²SCAN_gap_with_the_coupling_eV": 4.8, "valence_top_at": "zone-boundary point k = (1, 0, 0)", "conduction_bottom_at": "Γ", "valence_spin_splitting_meV": 0, "valence_spin_splitting_coefficient_α_eV_Å": "under 0.05", "conduction_spin_splitting_meV": 0, "conduction_spin_splitting_coefficient_α_eV_Å": "under 0.05"}, "structure": {"cell": {"a": 6.078, "b": 5.854, "c": 6.479, "beta": 94.95}, "sites": [["Sc", "2a", 0, 0, 0], ["B", "2b", 0, 0.8787, 0.5], ["B", "4c", 0.2181, 0.1877, 0.7052], ["O", "4c", 0.0531, 0.0212, 0.6874], ["O", "4c", 0.1869, 0.7414, 0.4657], ["O", "4c", 0.2458, 0.7659, 0.0943]], "relaxed_in": "r²SCAN", "starting_structure": "a calculated one, made by putting other elements into a structure from the Materials Project or the Crystallography Open Database and relaxing it with the learned potential PET-OMat"}, "ground_state": {"method": "r²SCAN", "program": "dft", "energy_above_hull_meV_per_atom": 42, "magnetic_order": "none"}, "notes_on_the_results": {"notes": ["Without the coupling, neither edge is a threefold level that lies clear of the other bands, so no split-off energy is given.", "Spins at the valence edge: the band's two branches lie within 1 meV of each other. Near the zone-boundary point k = (1, 0, 0) they have no splitting that is linear in k, or one with a coefficient under 0.05 eV Å.", "Spins at the conduction edge: the band's two branches lie within 1 meV of each other. Near Γ they have no splitting that is linear in k, or one with a coefficient under 0.05 eV Å. The fit gives about 0.007, which is too small to be resolved here."]}, "run_times": {"this_property": ["r²SCAN+SOC single point with band energies (10 atoms, 96 k-points, with a search for the band edges over many further k-points): 14 s on 16 vCPUs (AMD EPYC)."]}}